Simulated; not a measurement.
{"formula": "La3Ru8P8", "space_group": "P4/mmm", "property": "optical response and colour of a metal", "method": {"name": "r²SCAN", "program": "dft", "known_error": "In our tests on 21 metals, its reflectance near 633 nm missed the measured one by 4 percentage points in the median, but by 19 to 28 in copper, TiN and AuAl₂, and in an earlier test by 38 in VN."}, "notes": ["The spectrum is that of independent particles, without local fields or spin–orbit coupling. The free electrons' damping isn't calculated, but taken as 0.1 eV. The transitions between bands are smeared by 0.1 eV, and their lifetimes, which would smooth peaks and dips, are left out.", "A reflectance is a flat surface's at normal incidence, and the colour is that of its mirror reflection in daylight. They and ε are means over polarisations. The film is free-standing and has that mean ε, and the sunlight is AM1.5G. The sphere is far smaller than the wavelength, and a value for a range is a mean over photon energy.", "r²SCAN misplaces the f levels of La, so the transitions from or to them are unreliable.", "The lowest plasmon is taken as the first energy at which ε₁ rises through zero with an ε₂ under 2, or under 5 if that zero is sharp. The strongest peak of energy loss can lie far higher. Over 8 eV ε₁ often grazes zero, so the plasmon can be many eV wide, and another zero could have counted. Its energy hasn't been tested against measurement."], "values": {"unscreened_plasma_energy_of_free_electrons_eV": 2.94, "polarisation_of_plasmon_and_onset": "none, as they are those of the mean ε", "lowest_plasmon_eV": 17.22, "interband_onset_eV": null, "reflectance_percent": {"450 nm": 45, "550 nm": 46, "633 nm": 44, "650 nm": 44}, "permittivity_at_633_nm": {"ε1": 5.6, "ε2": 14}, "interband_ε2": {"0.5 eV": 37, "0.75 eV": 21, "1 eV": 17, "1.25 eV": 18, "1.5 eV": 18, "2 eV": 14, "3 eV": 12, "5 eV": 8.7}, "colour_CIELAB": {"L*": 73, "a*": -3, "b*": 0, "C*": 3}, "sunlight_absorbed_by_an_opaque_piece_percent": 51, "daylight_through_a_10_nm_film_percent": 28, "width_of_hyperbolic_range_eV": 0.0, "absorption_of_a_small_sphere_in_water_um2_per_um3": {"400 to 700 nm": 17, "700 to 1350 nm": 6.8}, "mean_interband_ε2_from_800_to_2500_nm": 21}, "structure": {"cell": {"a": 5.679, "c": 10.854}, "sites": [["La", "1a", 0, 0, 0], ["La", "2e", 0, 0.5, 0.5], ["Ru", "8r", 0.251, 0.251, 0.2475], ["P", "2g", 0, 0, 0.3502], ["P", "2h", 0.5, 0.5, 0.3523], ["P", "4i", 0, 0.5, 0.1415]], "relaxed_in": "r²SCAN", "starting_structure": "a calculated one from the Open Quantum Materials Database"}, "ground_state": {"method": "r²SCAN", "program": "dft", "energy_above_hull_meV_per_atom": 34, "magnetic_order": "none"}, "notes_on_the_results": {"notes": ["The free electrons' plasma energy is 2.94 eV (2.9 across c and 3.0 along c). The mean ε₁ first rises through zero at 0.95 eV, but with an ε₂ of 18 that is too damped to count as a plasmon. The lowest zero that is sharp, or has little loss, is the plasmon at 17.22 eV.", "Up to 8 eV, the mean ε₂ of the transitions between bands has a local peak of 9.6 at 5.2 eV. It is already over 1 at 0.3 eV, the lowest energy that is looked at, so no onset is given. A clear window, in which it stays under 1 just above the plasmon, is looked for only where the plasmon lies under 5 eV.", "The absorption of a small sphere of it in water has no strong, clear peak between 0.5 and 5 eV, but rises to 36 μm² per μm³ by 5 eV. The sphere's plasmon needs ε₁ near −3.5 and a small ε₂.", "From 0.85 eV to 1.76 eV, ε₁ is negative for one polarisation and positive for another, and that is the widest of several such stretches. But to count as hyperbolic it has to be larger in size than ε₂ in both, and no such range is 0.05 eV wide. Within that stretch it comes nearest at 0.99 eV, where ε is 6.0 + 17i across c and −7.0 + 20i along c."]}, "run_times": {"this_property": ["r²SCAN single point with independent-particle optics (19 atoms, 192 k-points, 48-point k-mesh for the optics, 280 bands, k·p interpolation between the k-points): 2.8 min on 4 vCPUs (AMD EPYC)."]}}